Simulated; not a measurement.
{"material": "amorphous SiO₂/largely crystalline HfO₂ with an oxide layer of 50% Hg and 50% Mo", "family": "dipole layers between amorphous silica and largely crystalline hafnia", "design": {"dopant": "Mo", "codopant": "Hg", "share": 50}, "added_cations_1e14_per_cm2": {"Hg": 3.63, "Mo": 3.63}, "method": "Learned potentials made this structure. NEP89 quenched the two films, and PET-MAD relaxed them, and then, with every mass set to 25 u, melted the middle of the stack at 5000 K, held it at 3200 K for 4.5 ps, cooled it to 1400 K in 9 ps and then to 100 K, and relaxed it. r²SCAN at 500 eV (PAW, Γ point, dipole correction) then relaxed it for up to 12 steps, towards 0.12 eV/Å. Atoms tagged 0 stayed where the potentials put them, and those tagged 2 moved as one body. The undoped stacks' and crystalline oxides' values were calculated beforehand in the DFT code, with the same PAW files. A threshold shift is the vacuum step of a blank, which is the same stack with a layer of HfO₂, less this stack's.", "check_against_measurements": "This method missed its check: for six elements, differences between mean shifts were 0.32 V off, where 0.25 was allowed and predicting no change gives 0.44. That supports a large change's direction, and not its size. The other quantities are unchecked. No measured shift was compared for Hg. No measured shift was compared for Mo.", "limits": "There is no silicon channel, gate metal or fixed charge, and the layer was put at the interface by hand. The potentials have no explicit long-range electrostatics. PET-MAD's energies favour large dipoles more than r²SCAN's do, so it probably exaggerates differences between layers. The slab's free faces can set its gap. The melt's height is fixed by an assumed volume for each oxide, which the added thickness mostly repeats.", "note": "This is one small glass. Its step scatters from glass to glass by 0.6 to 1.2 V, depending on the layer, so only the mean of many is a prediction. A state's shares are as the DFT code divides it among the atoms, and another division would give other shares.", "zero_of_the_shifts": "The blank only adds HfO₂ to HfO₂, which should shift nothing, yet its vacuum step lies 0.26 ± 0.05 V from that of the stack with no layer, for an unknown cause. So the zero of these shifts is unsure by about that much, and those from the blank were mostly more negative than the measured ones.", "threshold_shift_of_all_cells_V": {"mean": -0.669, "standard_error": 0.073, "cells": 98, "mean_from_the_stack_with_no_layer": -0.416}, "left_out_of_the_mean_because": "the gap was under 0.2 eV", "r2SCAN": {"vacuum_step_hafnia_less_silica_eV": -1.34, "slab_gap_eV": 0.007, "highest_filled_state_shares": {"O": 0.94, "Si": 0.01, "Hf": 0.02, "Hg": 0.02, "Mo": 0.0}, "lowest_empty_state_shares": {"O": 0.95, "Si": 0.01, "Hf": 0.03, "Hg": 0.01, "Mo": 0.0}, "threshold_shift_V": -0.32, "largest_force_left_eV_per_angstrom": 0.83, "dopants": {"Hg": {"effective_coordination_number": 1.78, "oxygen_bond_angstrom": 2.118, "share_of_its_oxygens_on_Si": 0.71, "share_of_its_oxygens_on_Hf": 0.29}, "Mo": {"effective_coordination_number": 3.82, "oxygen_bond_angstrom": 1.778, "share_of_its_oxygens_on_Si": 0.0, "share_of_its_oxygens_on_Hf": 0.69}}, "Si_O_Si_bridges": 46, "oxygens_on_one_Si": 5, "O_O_bonds": 0}, "structure_from_the_learned_potentials": {"cell_angstrom": [10.5, 10.5, 30.0], "elements": "O O O O O O Si O O O O Si O Si O O O O O O Si Si O O O Si O O Si Si O O Si O O O Si Si O O O Si O Si O Si O O O O O Si Si Si O O Si Si O Si O Si O Si O O O Si O O O Si O Hf Hf O O Hf O Hf Hf O O Hf O O Hf O O O O O Hf Hf Hf O O O O O O Hf O Hf O O O Hf O Hf O Hf Hf Hf O O Hf O O O O O O Hf O O O O O O O O Hf O O O Hf Hf O O Hf Hf O O O O Hg O O Mo Mo Mo O Hg O O O O O O Mo O O O O Hg Hg O", "tags": "011100101001001010101011100101000010110010110100011001110010010011011101122211221122222221111111222122221222111221111121211112221121122121222111111111111111111111111111", "positions_angstrom": [[5.513, 0.102, 5.619], [9.632, 0.593, 9.855], [0.115, 6.51, 12.328], [6.316, 6.92, 10.255], [1.048, 9.253, 6.382], [4.401, 6.578, 8.507], [4.308, 3.848, 9.725], [0.268, 1.223, 5.578], [7.112, 2.573, 12.206], [9.171, 1.807, 7.564], [7.974, 6.078, 5.45], [5.972, 3.674, 12.045], [6.774, 4.021, 6.428], [9.333, 6.546, 8.191], [8.123, 0.025, 12.025], [2.059, 8.61, 8.696], [9.772, 8.734, 11.016], [5.366, 3.629, 8.51], [9.429, 6.512, 9.802], [2.837, 3.448, 9.069], [5.189, 7.648, 9.429], [8.251, 4.642, 6.228], [3.911, 5.231, 10.532], [8.177, 6.921, 12.216], [4.923, 3.992, 13.289], [6.03, 10.327, 8.633], [4.247, 4.987, 6.465], [6.278, 0.072, 10.21], [10.263, 1.562, 8.716], [2.522, 8.444, 10.23], [8.074, 7.434, 7.637], [4.642, 2.486, 6.21], [9.298, 1.867, 5.944], [9.106, 3.44, 5.506], [0.166, 0.421, 12.287], [2.879, 0.58, 6.118], [6.539, 10.112, 11.8], [2.549, 5.64, 11.339], [4.71, 0.629, 8.092], [7.489, 8.835, 5.523], [5.609, 0.334, 12.915], [4.408, 0.924, 6.502], [1.968, 7.004, 10.705], [1.782, 0.496, 12.002], [7.22, 0.104, 7.579], [4.411, 5.483, 13.676], [5.75, 8.758, 8.396], [9.016, 5.047, 7.617], [2.831, 7.26, 6.562], [2.025, 1.821, 11.079], [2.047, 9.688, 11.096], [1.318, 0.357, 6.498], [1.547, 7.996, 7.289], [1.663, 3.119, 10.181], [2.973, 5.792, 12.896], [1.514, 4.406, 11.15], [7.268, 7.373, 6.203], [4.265, 6.544, 6.885], [6.363, 8.545, 12.031], [5.257, 3.793, 6.897], [1.049, 0.831, 8.035], [6.533, 6.817, 11.917], [5.643, 7.14, 6.243], [7.098, 10.354, 5.967], [4.984, 2.99, 10.904], [4.12, 8.406, 10.372], [0.276, 7.023, 7.571], [9.53, 10.308, 11.28], [5.469, 6.62, 13.232], [0.264, 2.925, 9.403], [8.124, 0.929, 5.306], [9.506, 7.152, 11.31], [2.498, 4.25, 17.794], [0.518, 1.949, 24.264], [0.519, 7.204, 24.262], [5.771, 3.102, 24.685], [2.224, 10.107, 21.103], [4.417, 5.734, 17.238], [9.272, 8.354, 24.687], [9.27, 9.789, 23.158], [8.533, 3.296, 19.389], [9.427, 9.731, 21.045], [2.264, 8.352, 24.688], [7.518, 7.206, 24.267], [7.518, 0.7, 22.677], [4.018, 0.7, 22.675], [2.269, 4.538, 23.165], [5.769, 8.353, 24.694], [9.269, 5.912, 24.635], [3.96, 2.333, 20.021], [0.652, 9.133, 19.167], [6.07, 7.429, 20.846], [4.343, 0.373, 14.436], [3.968, 0.312, 20.242], [5.386, 3.637, 19.684], [9.235, 7.03, 20.924], [7.522, 3.426, 22.87], [4.019, 5.951, 22.68], [0.522, 5.943, 22.682], [0.896, 6.488, 19.061], [0.52, 3.417, 22.873], [4.018, 7.202, 24.266], [5.766, 0.662, 24.632], [2.268, 9.787, 23.157], [6.853, 2.197, 20.048], [0.519, 8.667, 22.864], [2.271, 5.91, 24.636], [5.77, 4.542, 23.161], [1.746, 2.191, 16.233], [3.142, 2.082, 17.568], [4.326, 1.865, 15.774], [5.768, 9.79, 23.163], [9.272, 4.54, 23.164], [7.524, 6.113, 20.541], [8.927, 4.418, 20.982], [10.402, 3.887, 18.624], [0.436, 7.828, 20.793], [5.721, 10.258, 21.067], [2.267, 3.099, 24.693], [1.821, 1.317, 19.02], [4.019, 3.425, 22.876], [6.274, 5.516, 16.393], [4.171, 5.512, 19.298], [4.179, 7.2, 20.425], [5.877, 4.755, 21.186], [9.268, 0.659, 24.631], [4.02, 8.674, 22.877], [0.518, 0.693, 22.679], [2.207, 9.88, 16.984], [7.071, 9.939, 18.725], [7.518, 5.952, 22.683], [9.352, 1.489, 19.89], [7.587, 0.278, 20.362], [9.269, 3.101, 24.69], [5.767, 5.911, 24.635], [2.633, 0.49, 13.359], [7.519, 1.956, 24.26], [0.561, 0.46, 20.24], [7.518, 8.674, 22.876], [2.267, 0.657, 24.629], [4.018, 1.952, 24.261], [5.506, 9.421, 17.503], [2.316, 7.33, 21.124], [7.713, 2.68, 17.493], [1.861, 4.332, 20.716], [0.329, 8.075, 16.44], [8.685, 2.51, 13.454], [8.062, 6.985, 18.54], [6.495, 0.572, 16.242], [1.564, 8.414, 17.554], [6.29, 2.314, 16.451], [7.45, 6.836, 16.891], [4.036, 8.893, 19.313], [1.598, 5.198, 15.148], [2.799, 7.085, 17.229], [7.165, 8.445, 16.273], [6.769, 3.006, 14.984], [4.522, 9.431, 15.684], [7.118, 4.702, 19.033], [4.482, 0.613, 18.205], [1.358, 4.761, 19.114], [4.96, 3.47, 17.594], [5.462, 7.366, 17.768], [8.824, 6.182, 15.911], [3.871, 5.472, 15.229], [0.17, 2.329, 15.011], [9.771, 6.245, 14.145], [6.631, 5.089, 11.692]]}, "structure_after_r2SCAN": {"cell_angstrom": [10.5, 10.5, 30.0], "elements": "O O O O O O Si O O O O Si O Si O O O O O O Si Si O O O Si O O Si Si O O Si O O O Si Si O O O Si O Si O Si O O O O O Si Si Si O O Si Si O Si O Si O Si O O O Si O O O Si O Hf Hf O O Hf O Hf Hf O O Hf O O Hf O O O O O Hf Hf Hf O O O O O O Hf O Hf O O O Hf O Hf O Hf Hf Hf O O Hf O O O O O O Hf O O O O O O O O Hf O O O Hf Hf O O Hf Hf O O O O Hg O O Mo Mo Mo O Hg O O O O O O Mo O O O O Hg Hg O", "tags": "011100101001001010101011100101000010110010110100011001110010010011011101122211221122222221111111222122221222111221111121211112221121122121222111111111111111111111111111", "positions_angstrom": [[5.513, 0.102, 5.619], [9.674, 0.558, 9.848], [0.154, 6.494, 12.369], [6.363, 6.847, 10.143], [1.048, 9.253, 6.382], [4.401, 6.578, 8.507], [4.308, 3.834, 9.713], [0.268, 1.223, 5.578], [7.012, 2.512, 12.376], [9.171, 1.807, 7.564], [7.974, 6.078, 5.45], [5.968, 3.662, 12.017], [6.774, 4.021, 6.428], [9.333, 6.546, 8.191], [8.218, 0.012, 11.999], [2.059, 8.61, 8.696], [9.877, 8.71, 11.049], [5.366, 3.629, 8.51], [9.473, 6.502, 9.807], [2.837, 3.448, 9.069], [5.199, 7.639, 9.399], [8.251, 4.642, 6.228], [3.904, 5.208, 10.567], [8.214, 6.905, 12.16], [4.89, 4.103, 13.195], [6.03, 10.327, 8.633], [4.247, 4.987, 6.465], [6.345, 0.158, 10.171], [10.263, 1.562, 8.716], [2.552, 8.451, 10.217], [8.074, 7.434, 7.637], [4.642, 2.486, 6.21], [9.298, 1.867, 5.944], [9.106, 3.44, 5.506], [0.266, 0.419, 12.28], [2.879, 0.58, 6.118], [6.637, 10.133, 11.696], [2.509, 5.619, 11.304], [4.71, 0.629, 8.092], [7.489, 8.835, 5.523], [5.733, 0.34, 12.831], [4.408, 0.924, 6.502], [1.985, 7.018, 10.726], [1.885, 0.525, 11.997], [7.22, 0.104, 7.579], [4.491, 5.628, 13.553], [5.75, 8.758, 8.396], [9.016, 5.047, 7.617], [2.831, 7.26, 6.562], [2.08, 1.83, 11.045], [2.149, 9.697, 11.124], [1.318, 0.357, 6.498], [1.547, 7.996, 7.289], [1.657, 3.107, 10.157], [2.888, 5.707, 12.93], [1.486, 4.388, 11.142], [7.268, 7.373, 6.203], [4.265, 6.544, 6.885], [6.46, 8.562, 11.778], [5.257, 3.793, 6.897], [1.049, 0.831, 8.035], [6.63, 6.794, 11.766], [5.643, 7.14, 6.243], [7.098, 10.354, 5.967], [4.996, 2.97, 10.889], [4.151, 8.365, 10.38], [0.276, 7.023, 7.571], [9.647, 10.287, 11.267], [5.457, 6.727, 12.944], [0.249, 2.922, 9.416], [8.124, 0.929, 5.306], [9.573, 7.129, 11.307], [2.779, 4.853, 17.481], [0.849, 2.633, 23.88], [0.85, 7.888, 23.878], [6.102, 3.786, 24.302], [2.535, 10.803, 20.71], [4.607, 6.438, 16.94], [9.603, 9.038, 24.303], [9.6, 10.473, 22.774], [8.799, 3.968, 18.992], [9.768, 10.372, 20.628], [2.594, 9.036, 24.304], [7.849, 7.889, 23.883], [7.849, 1.384, 22.294], [4.349, 1.384, 22.292], [2.6, 5.222, 22.782], [6.1, 9.037, 24.311], [9.6, 6.595, 24.252], [4.176, 2.997, 19.578], [1.008, 9.776, 18.757], [6.368, 8.097, 20.591], [4.525, 0.7, 14.388], [4.308, 0.992, 19.96], [5.657, 4.3, 19.322], [9.579, 7.657, 20.68], [7.853, 4.11, 22.487], [4.35, 6.635, 22.296], [0.853, 6.627, 22.299], [1.117, 7.083, 18.731], [0.851, 4.101, 22.489], [4.349, 7.886, 23.883], [6.097, 1.346, 24.248], [2.598, 10.471, 22.773], [7.125, 2.887, 19.711], [0.849, 9.351, 22.48], [2.602, 6.594, 24.253], [6.101, 5.226, 22.777], [1.735, 2.916, 15.927], [3.408, 2.713, 17.338], [4.34, 2.416, 15.486], [6.099, 10.474, 22.779], [9.603, 5.224, 22.78], [7.824, 6.791, 20.186], [9.206, 5.105, 20.571], [10.645, 4.473, 18.197], [0.779, 8.469, 20.411], [6.074, 10.921, 20.704], [2.598, 3.783, 24.31], [1.966, 1.982, 18.571], [4.35, 4.109, 22.492], [6.425, 6.276, 16.051], [4.426, 6.106, 18.971], [4.522, 7.84, 20.048], [6.201, 5.44, 20.789], [9.598, 1.343, 24.247], [4.35, 9.357, 22.494], [0.849, 1.377, 22.295], [2.393, 10.647, 16.443], [7.398, 10.698, 18.324], [7.848, 6.636, 22.299], [9.639, 2.198, 19.588], [7.914, 0.981, 19.997], [9.6, 3.785, 24.307], [6.098, 6.595, 24.251], [2.79, 0.635, 13.318], [7.85, 2.64, 23.876], [0.836, 1.145, 19.919], [7.849, 9.358, 22.492], [2.598, 1.341, 24.245], [4.348, 2.636, 23.878], [5.774, 9.992, 17.349], [2.655, 7.999, 20.732], [7.894, 3.112, 17.171], [2.114, 4.942, 20.334], [0.56, 8.704, 16.05], [8.435, 1.866, 13.734], [8.312, 7.795, 18.398], [6.535, 1.206, 15.619], [1.804, 9.17, 17.104], [6.452, 2.948, 16.136], [7.713, 7.383, 16.762], [4.393, 9.611, 19.022], [2.248, 4.264, 14.476], [3.083, 7.878, 16.986], [7.548, 8.903, 15.973], [6.913, 3.863, 14.8], [4.77, 9.752, 15.587], [7.396, 5.392, 18.579], [4.774, 1.267, 17.881], [1.578, 5.365, 18.747], [5.222, 4.052, 17.255], [5.763, 7.959, 17.695], [9.174, 6.513, 16.074], [4.04, 5.803, 15.077], [0.005, 1.904, 15.164], [9.887, 6.484, 14.22], [6.715, 5.018, 11.588]]}, "run_times": ["melt and quench of 2 cells with the learned potential PET-MAD, 64 runs (168 atoms): 3,523 to 6,731 s each on 4 vCPUs (AMD EPYC, Intel Xeon).", "r²SCAN relaxation, 121 runs (168 atoms): 166 to 1,417 s each on 16 vCPUs (AMD EPYC, Intel Xeon).", "HSE06 single point, 3 runs (168 atoms): 482 to 1,076 s each on 16 vCPUs (AMD EPYC, Intel Xeon)."]}